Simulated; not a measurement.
{"formula": "BiSn3Te4", "space_group": "R-3m", "property": "plasma frequency and Fermi velocity", "method": {"name": "r²SCAN+rVV10", "program": "The DFT code and BoltzTraP2 26.3.1", "known_error": "In our tests on 28 metals, its plasma frequencies missed the measured ones by 13% in the median and were mostly too high, most of all in the magnets Fe and FeSn, at 1.7 and 2.6 times the measured."}, "notes": ["BoltzTraP2 interpolated the bands from 5753 irreducible k-points. The sums over the Fermi surface are at 300 K, without spin–orbit coupling. The plasma frequency is Drude's, unscreened. All electrons are taken to have one mean free path λ, which isn't calculated. Correlations that make electrons heavier are left out."], "values": {"plasma_frequency_eV": 4.56, "rms_fermi_velocity_1e5_m_per_s": 7.06, "resistivity_times_mean_free_path_1e-16_ohm_m2": 18.2, "lowest_plasma_frequency_eV": 3.34, "highest_plasma_frequency_eV": 5.06, "resistivity_times_mean_free_path_along_best_axis_1e-16_ohm_m2": 15.1, "resistivity_times_mean_free_path_along_worst_axis_1e-16_ohm_m2": 31.2}, "structure": {"cell": {"a": 4.589, "c": 41.88}, "sites": [["Bi", "3a", 0, 0, 0], ["Sn", "3b", 0, 0, 0.5], ["Sn", "6c", 0, 0, 0.2491], ["Te", "6c", 0, 0, 0.1249], ["Te", "6c", 0, 0, 0.3755]], "relaxed_in": "r²SCAN+rVV10", "starting_structure": "a calculated one from the Materials Project"}, "ground_state": {"method": "r²SCAN+rVV10", "program": "dft", "energy_above_hull_meV_per_atom": 69, "magnetic_order": "none"}, "notes_on_the_results": {"notes": ["The plasma frequency is 5.06 eV in the ab plane and 3.34 along c, with a root mean square of 4.56. On their own k-mesh, these sums have 0.51 states per eV and atom at the Fermi level.", "The resistivity times λ is 15.1 × 10⁻¹⁶ Ω m² in the ab plane and 31.2 along c, with a harmonic mean of 18.2."]}, "run_times": {"this_property": ["r²SCAN+rVV10 single point with band energies, 13 runs (8 atoms, 196 k-points): from 4 s (bands at 48 k-points) to 82 s (bands at 1,909 k-points) on 16 vCPUs, summing to 7.7 min.", "BoltzTraP2, band interpolation and Boltzmann transport, 5 runs (8 atoms, 7 bands): from 4 s (48 irreducible k-points) to 25 s (1,909 irreducible k-points) on 4 vCPUs (Intel Xeon), summing to 52 s.", "BoltzTraP2, band interpolation and Boltzmann transport (8 atoms, 7 bands, 5,753 irreducible k-points): 1.9 min on 32 vCPUs (AMD EPYC).", "Together these used 3.1 vCPU-hours."]}}